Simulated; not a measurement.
{"formula": "LiBaB9O15", "space_group": "R-3c", "property": "the gap in a hybrid made for molecules, with unscreened exchange at long range", "method": {"name": "a long-range corrected hybrid, starting from the crystal as relaxed in r²SCAN", "program": "dft", "settings": {"hybrid": "CAM-B3LYP"}, "run_in": "CAM-B3LYP", "as_run": ["The DFT code calculated the crystal as relaxed in r²SCAN, with no atom moved, in CAM-B3LYP, which has 19% exact exchange at short range and 65% at long range, with parameters fitted to molecules."], "in_general": "CAM-B3LYP (Yanai et al., 2004) and LC-ωPBE (Vydrov and Scuseria, 2006) lack a crystal's screening. Spin–orbit coupling and zero-point motion are left out. Allowing for those, in our tests CAM-B3LYP's gaps were 1 to 3 eV too wide in semiconductors and main-group oxides, and LC-ωPBE's 4 to 5, reaching 5 and 7 with partly filled d shells. CAM-B3LYP was within about 1 eV in alkali halides and alkaline-earth fluorides. The DFT code gives the levels and the moments. Our own scripts find the band edges, taking levels between the k-mesh's points from a like hybrid of shorter range."}, "notes": ["The DFT code calculated the crystal as relaxed in r²SCAN, with no atom moved, in CAM-B3LYP, which has 19% exact exchange at short range and 65% at long range, with parameters fitted to molecules."], "values": {"band_gap_by_CAM-B3LYP_in_eV": 10.45}, "structure": {"cell": {"a": 11.019, "c": 17.066}, "sites": [["Li", "6a", 0, 0, 0.25], ["Ba", "6b", 0, 0, 0], ["B", "18e", 0.4309, 0, 0.25], ["B", "36f", 0.0652, 0.2688, 0.1888], ["O", "18e", 0.1725, 0, 0.25], ["O", "36f", 0.0158, 0.2686, 0.9723], ["O", "36f", 0.1056, 0.5513, 0.7936]], "relaxed_in": "r²SCAN", "starting_structure": "a measured one from the Crystallography Open Database"}, "notes_on_the_results": {"notes": ["Band gap (CAM-B3LYP): 10.45 eV, direct, at Γ. r²SCAN's own gap is 6.23 eV, and direct."]}, "run_times": {"this_calculation": ["CAM-B3LYP single point (52 atoms, 3×3×3 k-mesh): 4.5 min on 16 vCPUs (Intel Xeon).", "The DFT code, double-range-separated hybrid single point with band energies (52 atoms, 3×3×3 k-mesh, bands at 3 k-points): 4.8 min on 16 vCPUs (AMD EPYC).", "Together these used 2.5 vCPU-hours."]}}